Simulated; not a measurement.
{"formula": "Li6NBr3", "space_group": "Ibca", "property": "band gap under pressure", "method": {"name": "r²SCAN, from cells of slightly less and more volume with the shape and atoms relaxed, at 0 K", "program": "dft", "known_error": "In our tests of r²SCAN on nine mostly stiff crystals without moments, the gap's dE/d ln V was on average 1.0 eV from the measured one and its dE/dP 7 meV per GPa, though a soft crystal's error per GPa can be many times that."}, "notes": ["The remaining notes are on the crystal's structure and ground state.", "The gap in r²SCAN is typically 20 to 30% too narrow, by our tests."], "values": {"gap_slope_with_pressure_meV_per_GPa": 92.3, "gap_slope_with_log_volume_eV": -2.36, "least_direct_gap_slope_with_log_volume_eV": -2.36, "hydrostatic_bulk_modulus_GPa": 25.6}, "structure": {"cell": {"a": 11.409, "b": 11.508, "c": 22.569}, "sites": [["Li", "16f", 0.0649, 0.1058, 0.0578], ["Li", "16f", 0.1066, 0.1114, 0.4646], ["Li", "16f", 0.1123, 0.0667, 0.9465], ["Li", "16f", 0.1358, 0.142, 0.2191], ["Li", "16f", 0.1462, 0.1792, 0.8067], ["Li", "16f", 0.1839, 0.1442, 0.6934], ["N", "8a", 0, 0, 0], ["N", "8b", 0.25, 0.25, 0.25], ["Br", "8c", 0.4713, 0, 0.25], ["Br", "8d", 0.25, 0.2306, 0], ["Br", "8e", 0, 0.25, 0.1368], ["Br", "8e", 0, 0.25, 0.3857], ["Br", "16f", 0.231, 0.0102, 0.127]], "relaxed_in": "r²SCAN", "starting_structure": "a calculated one from the Materials Project"}, "ground_state": {"method": "r²SCAN", "program": "dft", "energy_above_hull_meV_per_atom": 8, "band_gap_eV": 2.9, "magnetic_order": "none"}, "notes_on_the_results": {"notes": ["With 2% less and more volume (steps of 0.02 in ln V), and the shape and atoms relaxed, the pressure changes by +0.54 and −0.49 GPa, which is a bulk modulus of 25.6 GPa. Each 1% of volume changes a by 0.35%, b by 0.33% and c by 0.32%.", "The r²SCAN gap changes by +48 meV when squeezed and by −46 meV when stretched, so dE/d ln V is −2.36 eV and dE/dP is 92.3 meV per GPa.", "The gap stays direct, so the least direct gap has nearly the same slope."]}, "run_times": {"this_property": ["r²SCAN relaxation in a fixed cell, 8 runs (80 atoms, 32 k-points): from 25 s (3 steps) to 2.1 min (4 steps) on 16 vCPUs, summing to 8.4 min.", "r²SCAN single point with band energies, 3 runs (80 atoms, 9 k-points, bands at 12 k-points): 13 to 24 s each on 16 vCPUs, summing to 60 s.", "Together these used 2.5 vCPU-hours."]}}